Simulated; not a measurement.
{"formula": "NpTe", "space_group": "Fm-3m", "property": "band gap", "method": {"name": "HSE06, without phonons or spin–orbit coupling", "program": "dft", "known_error": "In our tests HSE06 left no gap in two magnets that are measured to have one of about 1 eV or more."}, "notes": ["The calculation keeps the crystal's symmetry, so it could miss a gap that needs orbitals or charges to order, or atoms to pair.", "The remaining notes are on the crystal's structure and ground state.", "A partly filled 5f shell has several states in r²SCAN, and a calculation can end in one that is up to 0.1 eV per atom above the lowest, with another gap and another ranking of the magnetic orders. In our tests, r²SCAN's volumes for metals with moments on uranium, plutonium or americium ran from 6% too small to 15% too large.", "The ground state's moments on neptunium are the spins alone, without the orbital moments that spin–orbit coupling brings. The real moments on neptunium, and their order, may be quite different, and in many such metals they vanish.", "DFT can miss strong correlation in the 5f bands of neptunium, so the real states at the Fermi level may be quite different.", "r²SCAN+rVV10 can give a metal moments that are too large, or that the real one lacks, and can choose the wrong order."], "caution": "Some of these results are doubtful; see the notes after them.", "structure": {"cell": {"a": 6.271}, "sites": [["Np", "4a", 0, 0, 0], ["Te", "4b", 0.5, 0.5, 0.5]], "relaxed_in": "r²SCAN+rVV10", "starting_structure": "a calculated one from the Materials Project"}, "values": {"band_gap_eV": 0.0}, "ground_state": {"method": "r²SCAN+rVV10", "program": "dft", "energy_above_hull_meV_per_atom": 0, "band_gap_eV": 0.0, "band_gap_with_spin_orbit_eV": 0.0, "magnetic_order": "antiferromagnetic", "kind_of_order_is_decided_in_this_method": false}, "notes_on_the_results": {"notes": ["HSE06's state is the lower of two that were found with the d or f orbitals filled differently, by 250 meV per atom.", "The remaining notes are on the crystal's structure and ground state.", "In its magnetic order, a distortion strains the crystal by up to 1.8%, which is averaged out in the structure that is given.", "Its orders lie further apart than couplings of spins could put them, mostly by their fillings of the 5f orbitals, so the order is in doubt."]}, "run_times": {"this_property": ["HSE06 single point with band energies, 3 runs (4 atoms, 108 k-points, bands at 8 k-points, spin-polarised): 2.7 to 4.0 min each on 16 vCPUs (AMD EPYC), summing to 9.6 min.", "PBEsol+U single point, 3 runs (4 atoms, 25 k-points, spin-polarised): 4 to 6 s each on 4 vCPUs (AMD EPYC), summing to 15 s.", "PBEsol+U search for the lowest filling of the orbitals (4 atoms, 25 k-points, spin-polarised, light settings): 5 s on 4 vCPUs (AMD EPYC).", "HSE06 single point with band energies, with its SCF unconverged, 2 runs (4 atoms, 108 k-points, bands at 8 k-points, spin-polarised): 47 to 87 s each on 16 vCPUs (AMD EPYC).", "Together these used 3.2 vCPU-hours."]}}